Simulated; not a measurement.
{"formula": "Li2NpPuN4", "space_group": "I-4m2", "property": "refractive index and optical absorption", "method": {"name": "r²SCAN by independent particles, moved to HSE06's gap, without excitons, local fields, phonons or spin–orbit coupling", "program": "dft", "known_error": "In our test on PbTe, whose gap spin–orbit coupling nearly closes, this method falsely made it a solar cell of 28% efficiency."}, "notes": ["Spin–orbit coupling, which is left out, splits a partly filled f shell, and may change the gap and this spectrum markedly.", "The onsets share the error of HSE06's gap. We have no test on such magnets, and in our tests on four magnetic dioxides of actinides HSE06 missed the measured gap by 0.3 eV on average.", "Coordinates of k are in the reciprocal axes of the conventional cell.", "The remaining notes are on the crystal's structure and ground state.", "A partly filled 5f shell has several states in r²SCAN, and a calculation can end in one that is up to 0.1 eV per atom above the lowest, with another gap and another ranking of the magnetic orders.", "The ground state's moments on neptunium and plutonium are the spins alone, without the orbital moments that spin–orbit coupling brings. The real moments on neptunium and plutonium, and their order, may be quite different, or they may vanish.", "r²SCAN puts the filled 5f levels of neptunium and plutonium too high and the empty ones too low, so the real gap may be much wider than r²SCAN's.", "The ground state's two gaps alone don't show whether spin–orbit coupling has inverted the bands.", "With spin–orbit coupling a gap in r²SCAN is usually too narrow, unless the bands are inverted, so it needn't be nearer the real one than the gap without.", "r²SCAN can choose the wrong magnetic order, or give one to a crystal that really has none."], "caution": "Some of these results are doubtful; see the notes after them.", "structure": {"cell": {"a": 4.355, "c": 10.967}, "sites": [["Li", "2a", 0, 0, 0], ["Li", "2c", 0, 0.5, 0.25], ["Np", "2b", 0, 0, 0.5], ["Pu", "2d", 0, 0.5, 0.75], ["N", "4e", 0, 0, 0.3035], ["N", "4f", 0, 0.5, 0.5303]], "relaxed_in": "r²SCAN", "starting_structure": "a calculated one from the Alexandria database"}, "values": {"refractive_index_at_long_wavelengths": 3.22, "electronic_permittivity": 10.4, "refractive_index_at_589_nm": 3.65, "refractive_index_at_589_nm_by_polarisation": {"across c": 3.86, "along c": 3.22}, "birefringence_at_long_wavelengths": 0.042, "birefringence_at_589_nm": 0.752, "abbe_number": null, "onset_of_direct_absorption_at_1_per_μm_eV": 1.34, "onset_above_band_gap_eV": 0.17, "onset_of_direct_absorption_at_10_per_μm_eV": 1.71, "direct_absorption_at_589_nm_per_μm": 22, "efficiency_of_an_ideal_solar_cell_0.5_μm_thick_by_direct_absorption_percent": 28.1}, "ground_state": {"method": "r²SCAN", "program": "dft", "energy_above_hull_meV_per_atom": 0, "magnetic_order": "ferromagnetic", "kind_of_order_is_decided_in_this_method": false}, "notes_on_the_results": {"notes": ["Spin–orbit coupling takes much of r²SCAN's gap, so this spectrum, which lacks it, may be far from the real one.", "Every transition is moved up by 0.87 eV, which makes the least direct gap 1.34 eV, as in HSE06. The band gap in HSE06 is 1.17 eV, and without phonons nothing is absorbed between the two.", "The transition across r²SCAN's least direct gap, at a point near k = (0.5, 0.5, 0.49), is weak: its Kane energy 2|p|²/m is 0.97 eV, as a mean over polarisations (1.4 across c and 0.00 along c). That is summed over the 2 transitions within about 0.03 eV of the lowest. The first transition at that point whose mean Kane energy is 1 eV or more lies 2.09 eV higher.", "Some polarisation reaches 1 per μm at 1.34 eV, and at 1.60 eV all of them do, a spread of 0.26 eV. By axis, it is first reached at 1.34 eV across c and 1.60 eV along c.", "Up to 8 eV, the mean ε₂, smoothed by 0.1 eV, has peaks of 7.8 at 1.8 eV, 7.9 at 2.2 eV and 9.2 at 4.3 eV.", "Light of 589 nm lies above the direct gap, so the index there is the real part of a complex one, which we haven't tested and which can change fast with the wavelength. The mean index doesn't rise from 656 nm to 486, where it is 3.17 and 3.07, so it has no Abbe number.", "Sunlight (AM1.5G) offers 41.3 mA/cm² above the band gap of 1.17 eV, of which a film 500 nm thick on a mirror, with no reflection at its front, absorbs 34.9 by direct transitions. With only the radiative loss of a perfect absorber with that gap, a film's efficiency would be 28.1%. That is as uncertain as the absorption near the edge.", "The shift exceeds the gap that it corrects, so the strength of the absorption near the edge is uncertain. Where that absorption is strong, the index is uncertain too, even at long wavelengths. In a magnet one shift for all transitions is crude, and those within an ion's own shell, which colour many such crystals, are missing. Its magnetic order, with its orbitals, has less symmetry than the given structure, and so adds to any difference between polarisations. Domains, or warmth, would average that part out. With Np and Pu, spin–orbit coupling could lower the edge by anything from almost nothing to about 1.2 eV, and no value from this spectrum is corrected for that. If p, d or f levels of Np and Pu form a band edge, spin–orbit coupling mixes them, which can brighten a weak or forbidden transition, though not one that parity forbids, and can shrink the spread between polarisations. r²SCAN misplaces the f levels of Np and Pu, so the transitions from or to them are unreliable.", "The order of its spins splits polarisations that the given structure makes alike, so the spread of the onsets is unsure, and the birefringence may owe something to that order.", "The remaining notes are on the crystal's structure and ground state.", "The magnetic order is undecided, since an order that lay near or below parallel spins in rougher runs has no final run on this structure.", "The gap depends on the magnetic order: on the k-points of the final runs in r²SCAN, an order with opposed spins at +12.9 meV per Np or Pu atom has a gap about 0.6 eV wider than the given order's.", "A distortion to a lower symmetry strains the crystal by up to 0.2% and shifts atoms by up to 0.01 Å, which is averaged out in the structure that is given."]}, "run_times": {"this_property": ["HSE06 single point with band energies, 2 runs (8 atoms, 64 k-points, bands at 5 k-points, spin-polarised): 2.9 to 3.9 min each on 16 vCPUs (AMD EPYC).", "PBEsol+U single point, 2 runs (8 atoms, 36 k-points, spin-polarised): 9 to 40 s each on 4 vCPUs (AMD EPYC).", "PBEsol+U search for the lowest filling of the orbitals (8 atoms, 36 k-points, spin-polarised, light settings): 39 s on 4 vCPUs (AMD EPYC).", "r²SCAN single point with independent-particle optics, 2 runs (8 atoms, 392 k-points, spin-polarised): 61 s (1 k-point for the optics, 34 empty bands) and 2.8 min (48 empty bands, k·p interpolation between the k-points) on 16 vCPUs (AMD EPYC).", "Together these used 2.9 vCPU-hours."]}}